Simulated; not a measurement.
{"formula": "BaAu2ZnSn", "space_group": "I-4m2", "property": "Mössbauer parameters", "of": {"nucleus": "197Au"}, "method": {"name": "r²SCAN", "program": "dft", "known_error": "Those of linear gold(I) were 11 to 38% too small, and those of square-planar gold(III) up to 1.9 mm/s off, most of all where the measured one is near zero."}, "notes": ["Spin–orbit coupling is left out, which can move the gradients at and beside Au and Sn. In our tests it moved some heavy elements' by next to nothing, and Bi's in Bi₂Se₃ by over half.", "The line was fitted to shifts from −1.47 to +2.45 mm/s, so one outside that range may be further off."], "values": {"sites": {"Au": {"isomer_shift_mm_per_s": null, "quadrupole_splitting_mm_per_s": 2.13, "Vzz_1e21_V_per_m2": 20.0, "asymmetry": 0.14, "Vzz_axis": "at right angles to c"}}}, "structure": {"cell": {"a": 4.654, "c": 11.39}, "sites": [["Ba", "2a", 0, 0, 0], ["Au", "4e", 0, 0, 0.3751], ["Zn", "2c", 0, 0.5, 0.25], ["Sn", "2d", 0, 0.5, 0.75]], "relaxed_in": "r²SCAN", "starting_structure": "a calculated one from the Alexandria database"}, "ground_state": {"method": "r²SCAN", "program": "dft", "energy_above_hull_meV_per_atom": 44, "magnetic_order": "none"}, "notes_on_the_results": {"notes": ["The parameters are for atoms at rest. Velocities are for the γ ray of 77.3 keV. The splitting has the sign of eQVzz, for the ground level's tabulated quadrupole moment Q of +547 mb (Stone, IAEA, INDC(NDS)-0833, 2021).", "At Au the isomer shift comes out as +4.24 mm/s.", "By Löwdin's projections in the DFT code, Au's d orbitals hold 9.68 electrons, and dxy + dx²−y² − (dxz + dyz)/2 − dz² is −0.01, with z along the axis of Vzz. These counts move charge from anions to cations, so they compare only between sites with like neighbours, and to about 0.03 electron. A positive imbalance makes Vzz more positive, but uneven p orbitals, which aren't counted, often outweigh it.", "The isomer shift is against a source in Pt, from the density at the nucleus by a straight line that is fitted to the measured shifts of 12 sites. It misses those by nearly a fifth of their range, so the shift isn't given as a value."]}, "run_times": {"this_property": ["r²SCAN single point with electric field gradients (5 atoms, 3,200 k-points): 96 s on 4 vCPUs (Intel Xeon).", "r²SCAN single point with electric field gradients on a coarser k-mesh as a check (5 atoms, 1,600 k-points): 27 s on 4 vCPUs (Intel Xeon).", "r²SCAN single point (5 atoms, 864 k-points): 27 s on 4 vCPUs (AMD EPYC).", "Together these used 10 vCPU-minutes."]}}